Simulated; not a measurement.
{"formula": "Ca2MgPt2In3", "space_group": "Cm", "property": "optical response and colour of a metal", "method": {"name": "r²SCAN", "program": "dft", "known_error": "In our tests on 21 metals, its reflectance near 633 nm missed the measured one by 4 percentage points in the median, but by 19 to 28 in copper, TiN and AuAl₂, and in an earlier test by 38 in VN."}, "notes": ["The spectrum is that of independent particles, without local fields or spin–orbit coupling. The free electrons' damping isn't calculated, but taken as 0.1 eV. The transitions between bands are smeared by 0.1 eV, and their lifetimes, which would smooth peaks and dips, are left out.", "A reflectance is a flat surface's at normal incidence, and the colour is that of its mirror reflection in daylight. They and ε are means over polarisations. The film is free-standing and has that mean ε, and the sunlight is AM1.5G. The sphere is far smaller than the wavelength, and a value for a range is a mean over photon energy. The dip is the lowest clear local minimum from 390 to 750 nm, and its place is only rough.", "The lowest plasmon is taken as the first energy at which ε₁ rises through zero with an ε₂ under 2, or under 5 if that zero is sharp. The strongest peak of energy loss can lie far higher. Over 8 eV ε₁ often grazes zero, so the plasmon can be many eV wide, and another zero could have counted. Its energy hasn't been tested against measurement."], "structure": {"cell": {"a": 10.361, "b": 4.353, "c": 8.013, "beta": 90.28}, "sites": [["Ca", "2a", 0, 0, 0], ["Ca", "2a", 0.1272, 0, 0.4989], ["Mg", "2a", 0.4061, 0, 0.3039], ["Pt", "2a", 0.2865, 0, 0.9976], ["Pt", "2a", 0.843, 0, 0.4976], ["In", "2a", 0.4196, 0, 0.6931], ["In", "2a", 0.7095, 0, 0.1986], ["In", "2a", 0.711, 0, 0.8024]], "relaxed_in": "r²SCAN", "starting_structure": "a calculated one from the Open Quantum Materials Database"}, "values": {"unscreened_plasma_energy_of_free_electrons_eV": 4.26, "least_unscreened_plasma_energy_over_polarisations_eV": 3.34, "polarisation_of_plasmon_and_onset": "in the direction in which the crystal conducts best", "lowest_plasmon_eV": 11.45, "interband_onset_eV": null, "reflectance_percent": {"450 nm": 52, "550 nm": 47, "633 nm": 53, "650 nm": 56}, "permittivity_at_633_nm": {"ε1": -3.5, "ε2": 13}, "dip_in_reflectance": {"wavelength_nm": 560, "reflectance_percent": 47}, "interband_ε2": {"0.5 eV": 67, "0.75 eV": 34, "1 eV": 30, "1.25 eV": 23, "1.5 eV": 19, "2 eV": 12, "3 eV": 13, "5 eV": 3.7}, "plasmonic_quality_−ε1/ε2_at_633_nm": 0.28, "colour_CIELAB": {"L*": 75, "a*": 4, "b*": -3, "C*": 5}, "sunlight_absorbed_by_an_opaque_piece_percent": 39, "daylight_through_a_10_nm_film_percent": 32, "width_of_hyperbolic_range_eV": 0.0, "absorption_of_a_small_sphere_in_water_um2_per_um3": {"400 to 700 nm": 19, "700 to 1350 nm": 5.9}, "mean_interband_ε2_from_800_to_2500_nm": 30}, "ground_state": {"method": "r²SCAN", "program": "dft", "energy_above_hull_meV_per_atom": 3, "magnetic_order": "none"}, "notes_on_the_results": {"notes": ["The free electrons' plasma energy is 4.26 eV (4.9 along b, 4.4 nearly perpendicular to the ab plane and 3.3 at 6° from a). The plasmon is given for light polarised in the direction in which the crystal conducts best. With the transitions between bands, the lowest plasmon lies at 11.45 eV, where that polarisation's ε₁ rises through zero and ε₂, with the free electrons' part, is 0.88.", "Up to 8 eV, the mean ε₂ of the transitions between bands has a local peak of 4.6 at 5.7 eV. For light polarised in the direction in which the crystal conducts best, the ε₂ of the transitions between bands is already over 1 at 0.3 eV, the lowest energy that is looked at, so no onset is given. A clear window, in which it stays under 1 just above the plasmon, is looked for only where the plasmon lies under 5 eV.", "At 633 nm, by axis, ε is −6.8 + 17i along b, −4.8 + 7.8i nearly perpendicular to the ab plane and 1.1 + 13i at 7° from a. Depending on the polarisation, the reflectance runs from 45 to 60%, a contrast of 15 points.", "Between 0.5 and 5 eV, a small sphere of it in water absorbs with its most prominent peak at 4.80 eV, where its cross-section for each volume is 113 μm² per μm³ and ε is −2.7 + 3.5i for the polarisation that absorbs most. The sphere's plasmon needs ε₁ near −3.5 and a small ε₂.", "From 1.89 eV to 2.69 eV, ε₁ is negative for one polarisation and positive for another, and that is the widest of several such stretches. But to count as hyperbolic it has to be larger in size than ε₂ in both, and no such range is 0.05 eV wide. Within that stretch it comes nearest at 2.24 eV, where ε is −3.6 + 14i along b and 3.1 + 15i at 9° from a."]}, "run_times": {"this_property": ["r²SCAN single point with independent-particle optics (8 atoms, 360 k-points, 72 empty bands, k·p interpolation between the k-points): 34 min on 4 vCPUs (AMD EPYC)."]}}